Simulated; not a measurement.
{"formula": "Na2GeO3", "space_group": "Cmc2_1", "property": "lattice thermal conductivity", "of": {"temperature_K": 300}, "method": {"name": "the phonons' Boltzmann equation with three-phonon, four-phonon and isotope scattering, and wave-like tunnelling between branches, on forces from r²SCAN", "program": "The DFT code, phono3py 4.13 and FourPhonon 1.3, with our own scripts for the force constants", "known_error": "In our test of r²SCAN near 300 K on 44 crystals that are bonded in three dimensions, it lay typically 13% above single crystals' measured values and 50% above polycrystals', and one in ten was off by a factor of 2."}, "notes": ["The conductivity is a mean over directions, for the perfect lattice as it is at 0 K, whether or not that survives to this temperature.", "The force constants were fitted to the forces in 118 randomly displaced supercells, with Born charges found by perturbation theory with r²SCAN.", "The strongest bonds set the cubic forces' share, which says little of a loosely held atom.", "The carriers' medians are weighted by the heat that each mode carries, and that of the free path needn't be the product of the other two. These medians follow whichever modes still carry the heat, so more scattering can raise them.", "Branches are counted from the lowest at each wavevector.", "The phonons' mesh has 770 wavevectors, and a listed mode's share of the heat is that of all its equivalent wavevectors together. The modes nearest Γ also stand for the longer waves that the mesh misses, so their shares, and those of the lowest frequencies, depend on the mesh.", "Tunnelling between branches is in the conductivity, and is left out of the shares of the heat and of the medians.", "An element's sites are numbered in the order in which the structure lists them.", "Wavevectors q are in the reciprocal axes of the conventional cell.", "The remaining notes are on the crystal's structure and ground state.", "The gap in r²SCAN is typically 20 to 30% too narrow, by our tests."], "structure": {"cell": {"a": 10.85, "b": 6.219, "c": 4.888}, "sites": [["Na", "8b", 0.1676, 0.161, 0], ["Ge", "4a", 0, 0.3358, 0.4626], ["O", "4a", 0, 0.3946, 0.0975], ["O", "8b", 0.1367, 0.2039, 0.5235]], "relaxed_in": "r²SCAN", "starting_structure": "a measured one from the Crystallography Open Database"}, "values": {"conductivity_W_per_m_K": 5.0, "conductivity_by_axis_W_per_m_K": {"a": 4.3, "b": 4.5, "c": 6.2}, "isotopically_pure_conductivity_W_per_m_K": 5.0, "conductivity_in_100_nm_grains_W_per_m_K": 3.6, "conductivity_by_axis_within_one_100_nm_grain_W_per_m_K": {"a": 2.9, "b": 3.2, "c": 4.5}, "frequency_below_which_heat_is_carried_in_100_nm_grains_cm-1": {"50%": 79, "90%": 214}, "percent_of_heat_by_the_lowest_three_branches_in_100_nm_grains": 67, "lattice_thermal_diffusivity_mm2_per_s": 2.1, "isochoric_heat_capacity_MJ_per_m3_K": 2.37, "heat_carriers": {"median_free_path_nm": 24, "median_speed_km_per_s": 2.9, "median_lifetime_ps": 8.0, "percent_of_heat_capacity_that_carries_half_the_heat": 0.97}, "frequency_below_which_heat_is_carried_cm-1": {"50%": 59, "90%": 184}, "percent_of_heat_by_frequency_cm-1": {"0 to 50": 42, "50 to 100": 33, "100 to 150": 10, "150 to 200": 7, "200 to 250": 3, "250 to 300": 1, "over 300": 4}, "percent_of_heat_by_branch": {"1": 29, "2": 27, "3": 20, "4": 5, "5": 2, "6": 2, "7 to 36": 15}, "modes_that_carry_the_most_heat": [{"branch": 2, "at": "q = (0, 0, 1/11)", "equivalent_wavevectors": 2, "frequency_cm-1": 23, "speed_km_per_s": 3.6, "lifetime_ps": 87, "percent_of_heat": 2.8}, {"branch": 2, "at": "q = (1/5, 0, 0)", "equivalent_wavevectors": 2, "frequency_cm-1": 20, "speed_km_per_s": 3.2, "lifetime_ps": 100, "percent_of_heat": 2.5}, {"branch": 1, "at": "q = (1/5, 0, 1/11)", "equivalent_wavevectors": 4, "frequency_cm-1": 27, "speed_km_per_s": 3.3, "lifetime_ps": 54, "percent_of_heat": 2.5}, {"branch": 1, "at": "q = (0, 0, 1/11)", "equivalent_wavevectors": 2, "frequency_cm-1": 20, "speed_km_per_s": 3.2, "lifetime_ps": 98, "percent_of_heat": 2.4}, {"branch": 2, "at": "q = (0, 1/7, 0)", "equivalent_wavevectors": 2, "frequency_cm-1": 29, "speed_km_per_s": 3.7, "lifetime_ps": 49, "percent_of_heat": 2.1}, {"branch": 2, "at": "q = (1/5, 1/7, 0)", "equivalent_wavevectors": 4, "frequency_cm-1": 35, "speed_km_per_s": 3.5, "lifetime_ps": 36, "percent_of_heat": 2.1}, {"branch": 1, "at": "q = (1/5, 0, 0)", "equivalent_wavevectors": 2, "frequency_cm-1": 14, "speed_km_per_s": 2.3, "lifetime_ps": 160, "percent_of_heat": 2.0}, {"branch": 3, "at": "q = (1/5, 1/7, 1/11)", "equivalent_wavevectors": 8, "frequency_cm-1": 63, "speed_km_per_s": 5.1, "lifetime_ps": 8.6, "percent_of_heat": 1.9}], "heat_capacity_weighted_anharmonic_linewidth_percent_of_frequency": 2.7, "cubic_forces_at_classical_thermal_displacements_percent_of_harmonic": 18, "four_phonon_percent_of_heat_carrying_phonons_scattering": 10, "tunnelling_percent_of_conductivity": 8}, "ground_state": {"method": "r²SCAN", "program": "dft", "energy_above_hull_meV_per_atom": 0, "magnetic_order": "none"}, "notes_on_the_results": {"notes": ["The conductivity would be 12% higher without four-phonon scattering, and 1% lower in the relaxation-time approximation.", "Our own correction for the longest sound waves, which phono3py's mesh samples poorly, gives 12% of the conductivity.", "The grains' walls are taken to scatter every phonon. The conductivity in grains includes 0.39 W/(m K) of tunnelling, which was calculated again with the walls' scattering added to the modes' widths. The values by axis within one grain include tunnelling.", "Tunnelling isn't calculated again for the mean values without four-phonon scattering and with one isotope of each element, but is held at 0.39 W/(m K).", "By the fitted force constants, the lowest optical mode at Γ is 136 cm⁻¹, with 38% of its kinetic energy on O (33% on O2), 36% on Na and 26% on Ge; and the lowest mode of the waves that double the cell, at the zone-boundary point q = (1, 0, 0), is 51 cm⁻¹, with 42% of its kinetic energy on Na, 41% on O (38% on O2) and 18% on Ge. A mode can be low because its atoms are heavy, so these shares needn't show which atom is held most loosely.", "A separate calculation of its harmonic spectrum, by frozen waves, found no imaginary mode at its own wavevectors."]}, "run_times": {"this_property": ["Drawing of randomly displaced supercells: 3 s on 4 vCPUs (AMD EPYC).", "r²SCAN single point, 122 runs: from 6 s (48 atoms, 3 k-points) to 58 s (60 atoms, 2×2×2 k-mesh) on 4 vCPUs, summing to 39 min.", "r²SCAN DFPT permittivity and Born charges with their ground state (12 atoms, 75 k-points, further k-points of its own for the field's response): 23 s on 4 vCPUs (Intel Xeon 6975P-C).", "phono3py and FourPhonon, phonon Boltzmann transport with three-phonon scattering and randomly sampled four-phonon processes, after a fit of force constants to given forces (12 atoms, 770 three-phonon q-points): 4.7 min on 16 vCPUs (AMD EPYC).", "Together these used 3.9 vCPU-hours."]}}